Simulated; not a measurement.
{"formula": "Mg4PdAg2Au", "space_group": "R-3m", "property": "electric field gradients and quadrupole couplings", "method": {"name": "r²SCAN", "program": "our DFT code", "known_error": "These runs use's own PAW data, which differ from the ground state's."}, "notes": ["The gradients are for atoms at rest. Vzz is the tensor's principal value of largest size. A coupling is the size of eQVzz/h, for the isotope's tabulated quadrupole moment Q (Stone, IAEA, INDC(NDS)-0833, 2021). A site's number counts its element's sites in the structure's order.", "Spin–orbit coupling is left out, which can move the gradients at and beside Au. In our tests it moved some heavy elements' by next to nothing, and Bi's in Bi₂Se₃ by over half."], "caution": "Some of these results are doubtful; see the notes after them.", "values": {"sites": {"Mg1": {"Vzz_1e21_V_per_m2": -0.13, "asymmetry": 0.0, "isotope": "25Mg", "quadrupole_coupling_size_MHz": 0.616, "highest_NQR_line_MHz": 0.185}, "Mg2": {"Vzz_1e21_V_per_m2": 0.18, "asymmetry": 0.0, "isotope": "25Mg", "quadrupole_coupling_size_MHz": 0.883, "highest_NQR_line_MHz": 0.265}, "Pd": {"Vzz_1e21_V_per_m2": -0.69, "asymmetry": 0.0, "isotope": "105Pd", "quadrupole_coupling_size_MHz": 11.0, "highest_NQR_line_MHz": 3.3}, "Ag": {"Vzz_1e21_V_per_m2": 0.19, "asymmetry": 0.0}, "Au": {"Vzz_1e21_V_per_m2": 2.73, "asymmetry": 0.0, "Vzz_axis": "along c (towards a neighbouring Mg)", "isotope": "197Au", "quadrupole_coupling_size_MHz": 36.1, "highest_NQR_line_MHz": 18.0}}}, "structure": {"cell": {"a": 4.6, "c": 22.6}, "sites": [["Mg", "6c", 0, 0, 0.1242], ["Mg", "6c", 0, 0, 0.3743], ["Pd", "3a", 0, 0, 0], ["Ag", "6c", 0, 0, 0.2522], ["Au", "3b", 0, 0, 0.5]], "relaxed_in": "r²SCAN", "starting_structure": "a calculated one from the Alexandria database"}, "ground_state": {"method": "r²SCAN", "program": "our DFT code", "energy_above_hull_meV_per_atom": 0, "magnetic_order": "none"}, "notes_on_the_results": {"notes": ["By Löwdin's projections in our DFT code, Au's d orbitals hold 9.83 electrons, and dxy + dx²−y² − (dxz + dyz)/2 − dz² is 0.00, with z along the axis of Vzz. These counts move charge from anions to cations, so they compare only between sites with like neighbours, and to about 0.03 electron. A positive imbalance makes Vzz more positive, but uneven p orbitals, which aren't counted, often outweigh it.", "The gradient at Pd is what is left of large parts that cancel. In our repeats of gradients over 0.3 × 10²¹ V/m² that passed our other checks, our DFT code's and VASP's sizes differed by over a quarter at 3 of 36 sites of Pd.", "The gradient at Au is less sure than the known error says. Those of linear gold(I) were 11 to 38% too small, and those of square-planar gold(III) up to 1.9 mm/s off, most of all where the measured one is near zero.", "At Mg1, Mg2, Pd and Ag, a coarser mesh of k-points may change the gradient by up to a quarter, or by 0.04 × 10²¹ V/m² where it is small."]}, "run_times": {"this_property": ["Our DFT code, r²SCAN single point with electric field gradients (8 atoms, 2,916 k-points): 1.8 min on 4 vCPUs (Intel Xeon).", "Our DFT code, r²SCAN single point with electric field gradients on a coarser k-mesh as a check (8 atoms, 1,372 k-points): 46 s on 4 vCPUs (Intel Xeon).", "Our DFT code, r²SCAN single point (8 atoms, 864 k-points): 22 s on 4 vCPUs (AMD EPYC).", "Together these used 12 vCPU-minutes."]}}